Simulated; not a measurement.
{"material": "amorphous Si₄₀Al₂₅Ge₂₂B₁₃ oxide", "family": "silicate glasses and oxynitrides", "design": {"base": "Si", "second": "Al", "second_percent": 25, "third": "Ge", "third_percent": 22, "fourth": "B", "fourth_percent": 13, "nitrogen": 0}, "nominal_atomic_percent": {"Al": 8.9, "B": 4.63, "Ge": 7.83, "O": 64.41, "Si": 14.23}, "method": "One cell of this glass, which learned potentials quenched from the melt and DFT then relaxed. One cell's values scatter about the glass's. Springs kept the hot anions from pairing. So fast a quench leaves more disorder than a real glass has, and the composition may really crystallise or unmix. VASP then calculated the cells in r²SCAN+rVV10 at one k-point, without spin. A cell counts as relaxed if no force is over 0.15 eV/Å. A learned potential proposes how the ions follow a strain or a field, and directions in which it slides are pinned. That can leave one cell's modulus a fifth too high. The moduli are Voigt's averages, an upper bound. Neighbours are counted within 1.32 times the cation's usual distance to its three nearest anions, and their means are over the cations. The mean bond length averages each kind of bond's median. The formation energy is from the elements' crystals and molecules, whose runs had their own cutoff and k-meshes, with no correction. The electrons' responses are plain r²SCAN's. The spectrum is of independent electrons on a finer mesh, with the empty bands raised by HSE06's shift. Tauc's line is fitted where α is 30,000 to 200,000 per cm, and no gap is given where it ends well below the cells' lowest transitions. The index is at 633 nm, from ε∞ in a finite field, with that spectrum's dispersion.", "check_against_measurements": {"summary": "Against measurements on dense films and bulk glasses of oxides and oxynitrides, this method's mean error, and its root-mean-square error in a change, were: density 1% low and 5% (45 cases); Young's modulus 18% low and 21% (29 cases); index 1% high and 3% (34 cases); dielectric constant κ 3% low and 37% (76 cases); Tauc gap 13% low and 23% (31 cases, and 1 with no value). Over amorphous materials of all sorts, they were 1% high and 2% for 50 bond lengths, and 1% high and 13% for 53 coordination numbers. No formation energy or thermal conductivity was compared.", "properties": {"density": {"bar": "met", "least_change_taken_as_resolved": "12%"}, "Young's modulus": {"bar": "missed, with an error in a change of 21% (23% among films), against a bar of 11% and 64% for predicting no change", "least_change_taken_as_resolved": "26%"}, "refractive index": {"bar": "missed, with an error in a change of 4.1% among films, against a bar of 3.5% and 19% for predicting no change", "least_change_taken_as_resolved": "7%"}, "dielectric constant κ": {"bar": "missed, with an error in a change of 37% (45% among films), against a bar of 15% and 90% for predicting no change", "least_change_taken_as_resolved": "57%"}, "Tauc gap": {"bar": "missed, with an error in a change of 23%, against a bar of 9% and 39% for predicting no change", "least_change_taken_as_resolved": "26%"}, "mean bond length": {"bar": "missed, with an error in a change of 2.7% among films, against a bar of 2% and 22% for predicting no change", "least_change_taken_as_resolved": "4%"}, "mean coordination number": {"bar": "missed, with an error in a change of 13% (15% among films), against a bar of 10% and 69% for predicting no change", "least_change_taken_as_resolved": "17%"}}}, "caution": "Some of these results are doubtful; see the notes after them.", "atoms_in_the_cell": {"Al": 9, "B": 5, "Ge": 8, "O": 67, "Si": 15}, "density_g_per_cm3": 2.541, "youngs_modulus_gpa": 62.383, "mean_coordination": 3.892, "mean_bond_length_angstrom": 1.652, "formation_energy_ev_per_atom": -2.649, "static_dielectric_constant": 4.685, "refractive_index": 1.508, "tauc_gap_ev": 5.426, "bulk_modulus_gpa": 41.365, "shear_modulus_gpa": 24.98, "electronic_dielectric_constant": 2.246, "hse06_gap_between_levels_at_gamma_ev": 5.446, "failures": [], "structure_from_the_learned_potential": {"cubic_cell_side_angstrom": 11.597, "positions_angstrom": {"Al": [[6.385, 7.056, 9.238], [1.321, 9.332, 8.372], [0.179, 2.941, 0.029], [9.675, 4.51, 5.99], [8.438, 2.564, 4.161], [10.803, 7.321, 1.09], [6.336, 10.151, 9.356], [1.991, 9.733, 11.331], [7.837, 7.107, 6.408]], "B": [[8.49, 11.059, 7.562], [7.902, 4.804, 11.022], [0.138, 5.918, 4.555], [5.024, 3.235, 7.664], [11.065, 11.494, 7.868]], "Ge": [[7.971, 6.448, 1.741], [0.862, 8.673, 5.169], [6.753, 9.397, 0.997], [9.321, 2.078, 7.475], [5.073, 5.837, 6.755], [3.365, 2.538, 0.089], [10.469, 9.872, 3.09], [10.327, 4.569, 9.413]], "O": [[4.942, 8.981, 4.11], [6.969, 3.482, 4.333], [5.506, 8.593, 8.829], [1.84, 3.183, 0.426], [8.232, 0.997, 3.547], [10.844, 1.215, 7.759], [9.758, 7.729, 11.398], [5.252, 6.203, 10.167], [1.395, 8.481, 9.946], [7.047, 4.158, 10.202], [3.5, 10.845, 2.971], [4.391, 2.072, 7.954], [2.698, 5.947, 10.387], [0.532, 10.887, 8.365], [9.353, 7.881, 6.698], [0.94, 7.038, 4.686], [2.768, 8.16, 0.181], [7.324, 5.489, 0.459], [6.699, 10.808, 4.727], [3.459, 1.473, 10.285], [4.066, 7.227, 7.026], [9.726, 6.044, 1.948], [2.445, 9.346, 4.958], [8.192, 5.518, 5.595], [1.504, 0.453, 1.842], [8.266, 0.665, 7.047], [0.127, 5.325, 3.318], [11.32, 9.862, 4.661], [6.98, 8.222, 5.476], [10.264, 8.748, 9.051], [5.009, 11.223, 9.076], [2.974, 9.358, 8.013], [9.227, 2.768, 5.807], [11.564, 3.584, 9.992], [7.718, 10.242, 8.242], [4.318, 4.358, 7.28], [0.597, 6.682, 0.274], [7.167, 5.935, 3.169], [9.851, 4.017, 7.748], [5.19, 8.641, 1.18], [11.054, 5.435, 5.605], [9.512, 3.866, 3.579], [11.061, 8.433, 2.369], [11.287, 1.272, 0.07], [3.061, 8.165, 2.67], [6.589, 6.389, 7.565], [3.916, 1.478, 1.415], [4.134, 6.207, 1.004], [3.231, 10.736, 0.34], [5.12, 9.734, 6.562], [6.936, 10.781, 2.037], [7.844, 8.164, 1.642], [4.373, 3.933, 11.277], [9.95, 10.573, 7.342], [10.578, 6.289, 9.166], [8.844, 9.958, 3.668], [6.099, 1.758, 9.943], [0.457, 10.319, 0.135], [6.396, 3.345, 7.847], [10.887, 3.757, 1.288], [10.633, 11.301, 2.132], [6.936, 9.793, 10.94], [5.56, 5.608, 5.116], [0.3, 8.677, 6.982], [8.552, 2.305, 9.056], [9.229, 4.786, 10.8], [8.066, 7.264, 9.481]], "Si": [[5.999, 9.446, 5.229], [4.372, 8.749, 7.592], [7.695, 11.094, 3.461], [4.152, 5.513, 11.098], [0.153, 0.073, 0.994], [10.275, 8.886, 7.464], [6.949, 5.054, 4.486], [1.753, 7.13, 10.904], [9.621, 7.455, 9.851], [10.49, 4.6, 2.531], [3.89, 7.759, 1.349], [7.051, 2.856, 9.271], [4.702, 1.17, 9.31], [3.071, 0.099, 1.637], [3.463, 9.39, 3.673]]}}, "structure_relaxed_by_dft": {"cubic_cell_side_angstrom": 11.572, "positions_angstrom": {"Al": [[6.377, 7.041, 9.218], [1.313, 9.311, 8.366], [0.182, 2.927, 0.022], [9.648, 4.506, 5.968], [8.416, 2.561, 4.152], [10.788, 7.302, 1.099], [6.332, 10.124, 9.331], [1.992, 9.693, 11.302], [7.825, 7.088, 6.402]], "B": [[8.47, 11.039, 7.535], [7.88, 4.809, 10.981], [0.15, 5.903, 4.547], [5.007, 3.218, 7.629], [11.046, 11.483, 7.855]], "Ge": [[7.955, 6.44, 1.733], [0.871, 8.648, 5.158], [6.734, 9.382, 0.998], [9.298, 2.091, 7.463], [5.055, 5.827, 6.737], [3.36, 2.526, 0.086], [10.437, 9.846, 3.095], [10.31, 4.572, 9.395]], "O": [[4.947, 8.947, 4.095], [6.945, 3.472, 4.318], [5.505, 8.573, 8.803], [1.842, 3.179, 0.434], [8.226, 0.996, 3.533], [10.822, 1.229, 7.753], [9.743, 7.726, 11.389], [5.237, 6.205, 10.152], [1.381, 8.441, 9.926], [7.028, 4.186, 10.138], [3.507, 10.813, 2.956], [4.376, 2.054, 7.924], [2.69, 5.911, 10.358], [0.528, 10.863, 8.36], [9.342, 7.859, 6.688], [0.979, 7.01, 4.689], [2.755, 8.124, 0.185], [7.296, 5.483, 0.454], [6.678, 10.799, 4.732], [3.425, 1.465, 10.253], [4.053, 7.223, 7.003], [9.707, 6.028, 1.937], [2.45, 9.337, 4.955], [8.165, 5.508, 5.579], [1.506, 0.444, 1.826], [8.243, 0.675, 7.031], [0.132, 5.319, 3.303], [11.289, 9.834, 4.667], [6.968, 8.214, 5.49], [10.246, 8.75, 9.037], [5.004, 11.192, 9.059], [2.965, 9.337, 8.025], [9.209, 2.767, 5.789], [11.547, 3.584, 9.97], [7.704, 10.212, 8.214], [4.299, 4.349, 7.267], [0.592, 6.642, 0.281], [7.145, 5.93, 3.156], [9.813, 4.026, 7.732], [5.176, 8.607, 1.164], [11.02, 5.434, 5.59], [9.485, 3.861, 3.564], [11.042, 8.4, 2.391], [11.263, 1.262, 0.059], [3.046, 8.139, 2.671], [6.577, 6.366, 7.553], [3.922, 1.472, 1.407], [4.117, 6.167, 1.014], [3.23, 10.703, 0.323], [5.091, 9.729, 6.545], [6.898, 10.763, 2.044], [7.834, 8.157, 1.643], [4.379, 3.91, 11.238], [9.933, 10.559, 7.316], [10.572, 6.295, 9.156], [8.81, 9.927, 3.667], [6.062, 1.778, 9.923], [0.456, 10.272, 0.142], [6.385, 3.325, 7.799], [10.873, 3.744, 1.278], [10.61, 11.272, 2.131], [6.927, 9.783, 10.917], [5.534, 5.607, 5.094], [0.308, 8.656, 6.972], [8.528, 2.299, 9.051], [9.211, 4.784, 10.781], [8.054, 7.248, 9.47]], "Si": [[5.986, 9.431, 5.225], [4.36, 8.74, 7.582], [7.668, 11.075, 3.463], [4.147, 5.491, 11.073], [0.151, 0.062, 0.985], [10.257, 8.877, 7.446], [6.925, 5.044, 4.471], [1.742, 7.09, 10.878], [9.608, 7.458, 9.839], [10.474, 4.587, 2.521], [3.878, 7.723, 1.354], [7.026, 2.86, 9.24], [4.676, 1.161, 9.284], [3.077, 0.091, 1.625], [3.467, 9.365, 3.668]]}}, "notes_on_the_results": {"known_limit": "Over the 6 cells of amorphous Si₄₀Al₂₅Ge₂₂B₁₃ oxide, 2 of the 29 B atoms have only two neighbours. The learned potential's fast quench often leaves such atoms, so boron's coordination here, and the properties that depend on it, needn't be a real glass's."}, "run_times": ["melt and quench on the learned potential PET-MAD-S 1.6 (with VASP's single points, to correct its pressure), 6 runs (101 to 104 atoms): 4,538 to 8,718 s each on 4 vCPUs (AMD EPYC, Intel Xeon).", "r²SCAN+rVV10 relaxation in VASP, 6 runs (101 to 104 atoms): 668 to 5,391 s each on 16 vCPUs (AMD EPYC, Intel Xeon).", "r²SCAN response to a field in VASP, 4 runs (101 to 104 atoms): 979 to 2,448 s each on 16 vCPUs (AMD EPYC, Intel Xeon).", "r²SCAN response to a field in VASP (again, by damped steps, as the Born charges had missed their sum rule), 2 runs (101 to 104 atoms): 1,166 to 2,370 s each on 16 vCPUs (AMD EPYC, Intel Xeon).", "r²SCAN+rVV10 force constants in VASP, 4 runs (101 to 104 atoms): 956 to 1,632 s each on 16 vCPUs (AMD EPYC, Intel Xeon).", "r²SCAN+rVV10 elastic constants in VASP, 6 runs (101 to 104 atoms): 1,434 to 2,307 s each on 16 vCPUs (AMD EPYC, Intel Xeon).", "HSE06 levels in VASP, 4 runs (101 to 104 atoms): 176 to 245 s each on 16 vCPUs (AMD EPYC, Intel Xeon).", "r²SCAN optical spectrum in VASP, 4 runs (101 to 104 atoms): 424 to 931 s each on 16 vCPUs (AMD EPYC, Intel Xeon)."]}